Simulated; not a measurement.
{"formula": "SnTa2O6", "space_group": "C2/c", "property": "point defect", "of": {"defect": "In on Sn's site"}, "method": {"name": "r²SCAN supercell at one k-point, searched from several starting structures in PBEsol, corrected for its size, and set against HSE06's band edges", "program": "VASP 6.6.1, with our DFT code for the band edges and the permittivity, and pydefect 0.10.1 for the correction", "known_error": "Twenty donors' levels were 0.15 eV from measured ones on average, but the seven deeper than 0.1 eV were 0.4 off and the worst 1.4; formation energies were 0.5 eV off for Schottky and Frenkel pairs, nearly all in halides, and a like calculation of neutral oxygen vacancies was 0.8 eV off."}, "notes": ["Charges from +1 to −1 were calculated, in a supercell of 72 atoms whose images lie 10.4 Å apart. There, at one mean-value k-point, away from Γ, VASP relaxed seven defect structures with PBEsol, and then, with r²SCAN, the best at each charge that the defect held. A relaxation stops, often at its first step in the second functional, once it is predicted to gain under 4 meV more in the first or 8 meV in the second, and that gain is counted. One that runs out of steps may have up to 50 meV left. The size correction (after Kumagai and Oba) uses a static permittivity of 21 to 123 by axis.", "Only the nearest neighbours are listed, so longer bonds may be left out. In such a compound of Ta, HSE06's gap may be too wide as well as too narrow, and the levels' depths err with it. The edges' error also passes into the formation energies of charged states, and of those with a shallow or localised carrier.", "The remaining notes are on the crystal's structure and ground state.", "The gap in r²SCAN is typically 20 to 30% too narrow, by our tests."], "values": {"host_band_gap_eV": 3.03, "stable_charges": [1, 0, -1], "transition_levels": [{"charges": "+1/0", "above_valence_band_eV": 0.92, "below_conduction_band_eV": 2.11}, {"charges": "0/-1", "above_valence_band_eV": 1.4, "below_conduction_band_eV": 1.64}], "formation_energy_with_fermi_level_at_valence_band_top_eV": {"+1": 0.14, "0": 1.06, "-1": 2.46}, "formation_energy_with_fermi_level_in_mid_gap_eV": 0.94, "growth_for_these_energies": {"favours_the_defect": "most", "chemical_potentials_from_elements_at_0_K_eV": {"In": -0.39, "Sn": 0.0}, "in_equilibrium_with": ["elemental Sn", "solid Ta₂O₅ (structure by analogy)", "solid InTaO₄ from the Materials Project"]}, "unpaired_electrons": {"+1": 0, "0": 1, "-1": 0}, "capture_of_a_carrier": {"charge_before": 0, "captures": "electron", "zero_phonon_line_eV": 1.64, "relaxation_energy_eV": 0.75, "mean_phonon_energy_meV": 49, "huang_rhys_factor": 15.4, "classical_barrier_to_nonradiative_capture_eV": 0.26, "emission_peak_if_radiative_eV": 0.89, "emission_width_at_300_K_eV": 0.53}}, "structure": {"cell": {"a": 17.264, "b": 4.87, "c": 5.556, "beta": 91.38}, "sites": [["Sn", "4e", 0, 0.2289, 0.25], ["Ta", "8f", 0.1699, 0.2434, 0.6635], ["O", "8f", 0.073, 0.08, 0.5945], ["O", "8f", 0.1442, 0.4594, 0.928], ["O", "8f", 0.2188, 0.062, 0.3515]], "relaxed_in": "r²SCAN", "starting_structure": "a calculated one from the Materials Project"}, "ground_state": {"method": "r²SCAN", "program": "our DFT code", "energy_above_hull_meV_per_atom": 0, "magnetic_order": "none"}, "notes_on_the_results": {"notes": ["Aligned by the mean electrostatic potential, HSE06's valence-band top lies 0.29 eV below r²SCAN's, and its conduction-band bottom 0.33 eV above r²SCAN's, whose gap is 2.42 eV with the supercell's settings. These values leave out spin–orbit coupling, which narrows the ground state's gap by 0.05 eV. Unless it is said below, a deep level stays put while those edges move, so its depth changes by that edge's shift.", "At a charge of −1, it has 4 O at 2.38 to 2.54 Å, where Sn had 4 O at 2.16 to 2.38 Å, and lies 0.3 Å off the site. At a charge of 0, with one unpaired electron and 57% of the atoms' spin on one In, it has 4 O at 2.18 to 2.34 Å, where Sn had 4 O at 2.16 to 2.38 Å. At a charge of +1, it has 4 O at 2.05 to 2.16 Å, where Sn had 4 O at 2.16 to 2.38 Å, and lies 0.3 Å off the site.", "At a charge of 0 the defect can capture an electron from the conduction-band bottom, which frees 1.64 eV. The atoms then move, by 3.2 amu^½ Å in mass-weighted distance, and give 0.75 eV to phonons, so the emission peaks at 0.89 eV. Of that relaxation, 0.29 eV is the correction for the cell's size, mostly for the ions' polarisation beyond it. The motion and its forces are only those within the cell. By the forces that set off that motion, the phonons' mean energy is 49 meV, and so the Huang–Rhys factor is 15. That makes the band 0.45 eV wide at half its height in the cold, and 0.53 eV at 300 K. The two states' parabolas cross 0.26 eV up, which is the classical barrier to capture without light. Any error in HSE06's gap passes into these energies. Stiff modes rule the phonons' mean energy, so the Huang–Rhys factor is a lower bound. The electron is taken from its band's edge, though by this method it first traps itself in this crystal, by perhaps 0.19 eV, which would lower the zero-phonon line by as much. In our tests in GaN, this method's emission peaks were 0.15 to 0.9 eV too low.", "O₂ is taken as no richer than at 1000 K and 1 bar, and all else is at 0 K. With the Fermi level less than 0.58 eV below the conduction-band bottom its energy is below zero, so it would form until it had pushed the Fermi level back.", "The remaining notes are on the crystal's structure and ground state.", "The crystal's relaxation began in space group Cc with 18 atoms in the primitive cell, and ended within 0.03 Å of the higher symmetry of space group C2/c."]}, "run_times": {"this_property": ["Our DFT code, r²SCAN single point (18 atoms, 36 k-points): 8 s on 4 vCPUs (AMD EPYC).", "Our DFT code, HSE06 single point with band energies (18 atoms, 36 k-points, bands at 3 k-points): 67 s on 16 vCPUs (AMD EPYC).", "Our DFT code, r²SCAN single point with band energies (18 atoms, 100 k-points, bands at 4 k-points): 13 s on 4 vCPUs (AMD EPYC).", "Our DFT code, r²SCAN DFPT Γ-point phonons, permittivity and Born charges with their ground state (18 atoms, 72 k-points, further k-points of its own for the field's response): 49 s on 16 vCPUs (AMD EPYC).", "pydefect, finite-size charge corrections, 8 runs: 2 to 3 s each on 4 vCPUs (AMD EPYC), summing to 23 s.", "Its runs, timed or not, include those on the perfect crystal, and any on an element, but not those behind its hull of competing phases."]}}